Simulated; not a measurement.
{"formula": "CaB2C2", "space_group": "P4/mbm", "property": "relaxed structure and formation energy", "method": {"name": "r²SCAN", "program": "dft", "known_error": "On alloys and other crystals with few anions or none in our tests, it missed measured formation enthalpies by 0.05 eV per atom and volumes by 1.5% on average. Its competing phases and elements may have used any of our builds. Put on one zero, their energies agreed within 0.13 meV per atom in nine of ten, but about one magnetic run in fifty ended in another state."}, "notes": ["A learned potential took the relaxation's first steps, and DFT finished it. No distortion of lower symmetry was looked for, except any that an order of spins or orbitals brings, so the crystal may be unstable against one.", "The hull is built from a list of measured and predicted phases of these elements, in the same method. Most of those were relaxed by a learned potential and then loosely by DFT, which in a few left the potential's cell as it was.", "The states at the Fermi level are averaged over about 0.1 eV.", "The formation energy is relative to fcc Ca, α-rhombohedral B and graphite."], "structure": {"cell": {"a": 5.341, "c": 3.738}, "sites": [["Ca", "2a", 0, 0, 0], ["B", "4h", 0.139, 0.639, 0.5], ["C", "4h", 0.3404, 0.8404, 0.5]], "relaxed_in": "r²SCAN", "before_relaxation": {"source": "a calculated one from the Alexandria database", "space_group": "P4/mbm", "cell": {"a": 5.362, "c": 3.756}, "sites": [["Ca", "2a", 0, 0, 0], ["B", "4h", 0.1393, 0.6393, 0.5], ["C", "4h", 0.3407, 0.8407, 0.5]]}}, "values": {"formation_energy_eV_per_atom": -0.409, "energy_above_hull_meV_per_atom": 22, "cohesive_energy_eV_per_atom": 6.35, "band_gap_eV": 0.0, "states_at_fermi_level_per_eV_per_atom": 0.11, "unenhanced_sommerfeld_coefficient_mJ_per_K2_per_mol_of_atoms": 0.26, "density_g_per_cm3": 2.67, "volume_Å3_per_atom": 10.66, "magnetic_order": "none", "dimensions_of_bonding": 3, "is_polar": false, "nearest_neighbours_Å": {"B–C": 1.52, "Ca–C": 2.74}, "neighbours": {"Ca": "8 C at 2.74 Å [distorted CaC₈ cube]", "B": "3 C (1 at 1.52 and 2 at 1.60 Å) and 1 B at 2.10 Å", "C": "3 B (1 at 1.52 and 2 at 1.60 Å) and 4 Ca at 2.74 Å"}, "shortest_distances_of_other_pairs_Å": {"Ca–B": 2.79, "Ca–Ca": 3.74}, "lowest_mixture_of_other_formulas": [{"formula": "CaB2C4", "space_group": "Amm2", "share_of_atoms": 0.467, "formation_energy_eV_per_atom": -0.321, "structure_is_from": "our own calculations"}, {"formula": "CaB6", "space_group": "Pm-3m", "share_of_atoms": 0.311, "formation_energy_eV_per_atom": -0.477, "structure_is_from": "the Materials Project"}, {"formula": "Ca2C3", "space_group": "C2/m", "share_of_atoms": 0.222, "formation_energy_eV_per_atom": -0.28, "structure_is_from": "our own calculations"}], "energy_above_that_mixture_meV_per_atom": -49}, "notes_on_the_results": {"notes": ["Through its 8 C, Ca shares faces with 2 Ca, edges with 4 Ca and 8 B, and corners with 8 Ca and 8 B. Through its 3 C, B shares edges with 4 Ca and 1 B, and corners with 4 Ca and 4 B (B–C–B 139°).", "The crystal lies 22 meV per atom above another structure of this formula, one from the Materials Project in space group I4/mcm. That structure has a formation energy of −0.431 eV per atom and 10.6 Å³ per atom, and is listed with 10 atoms in its primitive cell. On its own mesh of k-points, that structure's gap is 0.7 eV in r²SCAN (a full calculation, which looks between those k-points, may find it up to 1 eV narrower, or closed). The Materials Project or the COD lists a sample in that space group.", "No moments survive from a start with parallel spins.", "It has no gap, as the valence and conduction bands overlap, by at least 0.50 eV."]}, "run_times": {"relaxation_and_ground_state": ["The learned potential PET-MAD, first guess at the structure, which DFT may not use (10 atoms): 31 s on 4 vCPUs (AMD EPYC).", "r²SCAN single point, 4 runs (10 atoms): from 5 s (300 k-points, light settings) to 11 s (800 k-points) on 4 vCPUs (AMD EPYC), summing to 32 s.", "r²SCAN relaxation (10 atoms, 350 k-points, 5 steps): 12 s on 4 vCPUs (AMD EPYC).", "r²SCAN single point with band energies, 2 runs (10 atoms, 432 k-points): 8 s (bands at 213 k-points) and 29 s (bands at 615 k-points) on 16 vCPUs.", "r²SCAN single point with band energies (10 atoms, 432 k-points, bands at 31 k-points): 10 s on 4 vCPUs (AMD EPYC).", "Together these used 16 vCPU-minutes."]}}